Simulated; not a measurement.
{"formula": "AgCuGa2O4", "space_group": "P-6m2", "property": "point defect", "of": {"defect": "Ce on Ag's site"}, "method": {"name": "r²SCAN supercell at one k-point, searched from several starting structures in PBEsol, corrected for its size, and set against HSE06's band edges", "program": "VASP 6.6.1, with our DFT code for the band edges and the permittivity, and pydefect 0.10.1 for the correction", "known_error": "Levels of a 4f shell weren't checked against measurement, but in r²SCAN Eu's lay 1.1 and 2.9 eV nearer the valence band, in two crystals, than an empirical model of spectra puts them; formation energies were 0.5 eV off for Schottky and Frenkel pairs, nearly all in halides, and a like calculation of neutral oxygen vacancies was 0.8 eV off."}, "notes": ["Charges from +3 to −1 were calculated, in a supercell of 96 atoms whose images lie 10.3 Å apart. There, at one mean-value k-point, away from Γ, VASP relaxed 19 defect structures with PBEsol, and then, with r²SCAN, the best at each charge that the defect held. A relaxation stops, often at its first step in the second functional, once it is predicted to gain under 4 meV more in the first or 8 meV in the second, and that gain is counted. One that runs out of steps may have up to 50 meV left. The size correction (after Kumagai and Oba) uses a static permittivity of 7.6 to 11.6 by axis.", "Only the nearest neighbours are listed, so longer bonds may be left out.", "The remaining notes are on the crystal's structure and ground state.", "r²SCAN binds monovalent Cu in oxides too weakly against divalent Cu and the metal, by about 0.1 eV for each Cu atom in our test against measurement. So it makes Cu₂O unstable against CuO and Cu, though the real one is stable.", "r²SCAN puts Cu's and Ag's filled d levels too high, so such a compound's gap is typically 0.8 to 1.5 eV too narrow, and can close."], "caution": "Some of these results are doubtful; see the notes after them.", "structure": {"cell": {"a": 2.976, "c": 11.924}, "sites": [["Ag", "1a", 0, 0, 0], ["Cu", "1d", "1/3", "2/3", 0.5], ["Ga", "2i", "2/3", "1/3", 0.2605], ["O", "2g", 0, 0, 0.1763], ["O", "2h", "1/3", "2/3", 0.3449]], "relaxed_in": "r²SCAN", "starting_structure": "a calculated one from the Open Quantum Materials Database"}, "values": {"stable_charges": null, "transition_levels": null, "formation_energy_with_fermi_level_at_valence_band_top_eV": null, "formation_energy_with_fermi_level_in_mid_gap_eV": null}, "ground_state": {"method": "r²SCAN", "program": "our DFT code", "energy_above_hull_meV_per_atom": 31, "magnetic_order": "none"}, "notes_on_the_results": {"notes": ["The band edges are HSE06's, by our DFT code, 1.6 eV apart. Aligned by the mean electrostatic potential, HSE06's valence-band top lies 0.78 eV below r²SCAN's, and its conduction-band bottom 0.23 eV above r²SCAN's, whose gap is 0.64 eV with the supercell's settings. Unless it is said below, a deep level stays put while those edges move, so its depth changes by that edge's shift.", "The defect's levels aren't settled, since at a charge of +1 a run didn't finish or didn't settle.", "The study goes on without counting those runs of the defect, so none of the numbers below is settled. That leaves no calculated state at a charge of +1, though one there may be stable. It may lie far lower, so any formation energy below may be far too high, and any charge beyond those that were calculated is a guess. As the Fermi level rises through the gap, the defect's charge goes from +2 to +1, then 0. (+2/+1) isn't settled: at a charge of +1, a state that holds its electron may be missing. (+1/0) isn't settled: at a charge of +1, a state that holds its electron may be missing. It isn't known whether the defect can turn negative.", "At a charge of +2, with one unpaired electron and 96% of the atoms' spin on one Ce, it has 2 O at 2.17 Å, where Ag had 2 O at 2.10 Å.", "Formation energy, not settled: 5.45 eV with the Fermi level in mid-gap (3.80 eV at the valence-band top and 6.78 eV or less at the conduction-band bottom), under the conditions of growth that favour the defect most, with chemical potentials, counted from the elements at 0 K, of −8.27 eV for Ce and 0.00 eV for Ag, in equilibrium with elemental Ag, solid CuO from the Materials Project, solid Ga₂O₃ from the Materials Project, solid CeO₂ from the Materials Project and solid CuGaO₂ from the Materials Project. These energies put the crystal 31 meV per atom above its competing phases of other formulas, so it is taken as level with them, which narrows the chemical potentials' range or fixes them.", "At a charge of +3 and +1 at least one starting structure didn't settle, or rearranged the whole cell, and is left out. Where Ce has a partly filled d or f shell, its levels are less sure, since r²SCAN misplaces such a shell. Spin–orbit coupling is left out, though it is strong in the f shell of Ce."]}, "run_times": {"this_property": ["Our DFT code, r²SCAN single point (8 atoms, 128 k-points): 8 s on 4 vCPUs (AMD EPYC).", "Our DFT code, HSE06 single point with band energies (8 atoms, 243 k-points, bands at 4 k-points): 70 s on 16 vCPUs (AMD EPYC).", "Our DFT code, r²SCAN single point with band energies (8 atoms, 300 k-points, bands at 4 k-points): 6 s on 4 vCPUs (AMD EPYC).", "Our DFT code, r²SCAN DFPT Γ-point phonons, permittivity and Born charges with their ground state (8 atoms, 363 k-points, further k-points of its own for the field's response): 34 s on 16 vCPUs (AMD EPYC).", "pydefect, finite-size charge corrections, 18 runs: 2 to 3 s each on 4 vCPUs (AMD EPYC), summing to 42 s.", "Its runs, timed or not, include those on the perfect crystal, and any on an element, but not those behind its hull of competing phases."]}}